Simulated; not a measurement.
{"material": "Pm-3m Sc₃InN(100) on Pm-3n V₃Sn(100)", "family": "joints between two conductors", "design": {"substrate": "V3Sn", "film": "Sc3InN", "fit": 1}, "method": "One abrupt interface between two stoichiometric slabs in vacuum, at 0 K, with the film strained to the substrate. Indices are on the axes of each space group's standard setting. Each crystal was relaxed beforehand in r²SCAN+rVV10 in VASP. The learned potential PET-MAD ranked its faces and endings, and with D3 chose the arrangement, and but for magnetic metals and some other magnets set the film's thinning and inner displacements and each slab's far face, which DFT holds as they are. r²SCAN+rVV10 in our DFT code (PAW, 480 eV, dipole correction) relaxed up to 6 Å on each side of the interface, and the same atoms of each slab alone, for up to three pairs of endings. The values are those of the pair with the highest work of separation less the cost of its two cuts, which is the potential's less what the bare slabs gain in DFT.", "check_against_measurements": {"summary": "The works were compared with published values for 30 pairs. The 6 pairs of solid elements, whose values rest on estimated surface energies, were 0.27 J/m² off (root mean square), but the 24 of a metal on a carbide, nitride or boride, mostly measured as liquid drops and then raised by 28% (the median by which the solid metals' calculated surface energies exceed their liquids' measured surface tensions), were 1.3 J/m² too high on average, and their differences hardly beat predicting none (1.15 against 1.26 J/m²). The work functions of 41 faces, nearly all of elements, were 0.31 eV off, and 0.11 eV too low on average. Works between other compounds, and the distance, are unchecked. About a fifth of the library was added after this comparison: most of its magnets, ordered alloys and semimetals, every crystal of over 24 atoms, and those with Pr, Nd or a noble gas.", "properties": {"work of separation": {"bar": "missed, with an error in a change of 1.18 J/m², against a bar of 0.45 and 1.44 for predicting no change", "least_change_taken_as_resolved": "1.45 J/m²"}, "contact potential": {"bar": "missed, with an error in a change of 0.41 eV, against a bar of 0.30 and 0.82 for predicting no change", "least_change_taken_as_resolved": "0.45 eV"}}}, "warnings": ["Nothing tests how far the two crystals would react in time, or whether this interface could be grown. Other faces, endings or oxygen contents can give very different values."], "substrate": {"formula": "V3Sn", "space_group": "Pm-3n", "lattice_lengths_A": [4.928, 4.928, 4.928], "face": "(100)", "cells_in_the_ending": 1, "outer_planes_before_relaxing": "V, V₂Sn at 1.2 Å, V at 2.5 Å", "on_the_relaxed_bare_face": "each element's outermost atom lies at a depth of 0.0 Å for V and 0.8 Å for Sn", "bare_work_function_eV": 3.71}, "film": {"formula": "Sc3InN", "space_group": "Pm-3m", "lattice_lengths_A": [4.453, 4.453, 4.453], "face": "(100)", "cells_in_the_ending": 1, "outer_planes_before_relaxing": "Sc₂N, ScIn at 2.2 Å", "on_the_relaxed_bare_face": "each element's outermost atom lies at a depth of 0.0 Å for Sc, 0.1 Å for N and 2.3 Å for In", "note": "The lattice lengths are the unstrained crystal's, and the bare levels the strained film's.", "bare_work_function_eV": 3.37}, "fit": "5 cells of Sc₃InN(100) on 4 of V₃Sn(100), with [02-1] along [010], in 97.1 Å² and 155 atoms; the film is strained by −1.0% and −1.0% in the plane and +0.9% along its normal", "values": {"work_of_separation_J_per_m2": 2.82, "shortest_distance_across_A": 2.01, "contact_potential_eV": -0.34}, "standard_errors": {}, "definitions": {"work_of_separation_J_per_m2": "The energy to part the interface into two relaxed slabs, with the film still strained.", "shortest_distance_across_A": "The shortest distance between an atom of the substrate and one of the film.", "contact_potential_eV": "The film's work function less the substrate's, on the bare faces that join."}, "search": ["the learned potential PET-MAD, with D3's dispersion, relaxed 32 placings of 4 pairs of endings, and has a work of separation of 3.26 J/m² for this one", "V₃Sn ends, before relaxing and in one cell of its face, in V, V₂Sn at 1.2 Å, V at 2.5 Å", "Sc₃InN ends, before relaxing and in one cell of its face, in Sc₂N, ScIn at 2.2 Å"], "other_endings": ["in the same DFT with V₃Sn ending in V₂Sn, V at 1.2 Å, V₂Sn at 2.5 Å, which ranks 0.40 J/m² behind: contact potential −1.16 eV and work of separation 2.52 J/m², with a bare work function of 4.52 eV for V₃Sn and N–V nearest across (its joined cell's furthest atom, of V, moved 0.57 Å)", "in the same DFT with Sc₃InN ending in ScIn, Sc₂N at 2.2 Å, which ranks 0.50 J/m² behind: contact potential −0.05 eV and work of separation 2.32 J/m², with a bare work function of 3.66 eV for Sc₃InN and Sc–V nearest across (its joined cell's furthest atom, of V, moved 1.03 Å)"], "bonding": "shortest distance across 2.01 Å (N–V, the film's atom first); contacts within 1.17 times their covalent radii and 0.7 Å of both atoms' shortest: N–V 4.1 per nm² at 2.01–2.26 Å, Sc–V 18.5 per nm² at 2.71–3.41 Å, Sc–Sn 10.3 per nm² at 2.89–3.33 Å", "structure": {"cell_A": [[9.855, 0.0, 0.0], [0.0, 9.855, 0.0], [0.0, 0.0, 38.4]], "symbols": "V V Sn V V V Sn V V V Sn V V V Sn V V V Sn V V V Sn V V V Sn V V V Sn V V V Sn V V V Sn V V V Sn V V V Sn V V V Sn V V V Sn V V V Sn V V V Sn V V V Sn V V V Sn V V V Sn V V V Sn V Sc In Sc Sc N Sc In Sc Sc N Sc In Sc Sc N Sc In Sc Sc N Sc In Sc Sc N Sc In Sc Sc N Sc In Sc Sc N Sc In Sc Sc N Sc In Sc Sc N Sc In Sc Sc N Sc In Sc Sc N Sc In Sc Sc N Sc In Sc Sc N Sc In Sc Sc N Sc In Sc Sc N", "substrate_atoms": 80, "positions_from_the_learned_potential_A": [[0.95, 9.84, 7.42], [3.97, 9.84, 7.42], [2.46, 2.45, 7.2], [9.85, 2.45, 8.54], [2.46, 1.25, 9.78], [2.46, 3.66, 9.77], [9.85, 9.84, 9.9], [9.85, 2.45, 11.01], [1.23, 0.0, 12.28], [3.7, 0.0, 12.28], [2.46, 2.46, 12.28], [0.01, 2.46, 13.52], [2.41, 1.19, 14.62], [2.52, 3.72, 14.62], [9.82, 9.81, 14.64], [9.76, 2.41, 15.97], [1.34, 9.78, 16.92], [3.81, 0.19, 17.79], [2.45, 2.45, 16.99], [0.17, 1.5, 18.11], [0.95, 4.91, 7.42], [3.97, 4.91, 7.42], [2.46, 7.37, 7.2], [9.85, 7.38, 8.54], [2.46, 6.18, 9.78], [2.46, 8.58, 9.77], [9.85, 4.91, 9.9], [9.85, 7.38, 11.01], [1.23, 4.93, 12.28], [3.7, 4.93, 12.28], [2.46, 7.39, 12.28], [9.84, 7.32, 13.53], [2.48, 6.22, 14.82], [2.45, 8.55, 14.83], [0.04, 4.88, 14.83], [0.08, 7.36, 15.96], [1.11, 4.71, 17.81], [3.57, 4.99, 16.91], [2.45, 7.38, 17.71], [9.64, 8.28, 18.2], [5.88, 9.84, 7.42], [8.9, 9.84, 7.42], [7.39, 2.45, 7.2], [4.92, 2.45, 8.54], [7.39, 1.25, 9.78], [7.39, 3.66, 9.77], [4.92, 9.84, 9.9], [4.93, 2.45, 11.01], [6.16, 0.0, 12.28], [8.62, 0.0, 12.28], [7.39, 2.46, 12.28], [4.91, 2.46, 13.52], [7.37, 1.25, 14.78], [7.41, 3.65, 14.79], [4.88, 0.03, 14.82], [5.0, 2.51, 15.97], [5.93, 9.76, 17.4], [8.45, 0.03, 16.94], [7.38, 2.45, 17.53], [4.73, 3.41, 18.11], [5.88, 4.91, 7.42], [8.9, 4.91, 7.42], [7.39, 7.37, 7.2], [4.92, 7.38, 8.54], [7.39, 6.18, 9.78], [7.39, 8.58, 9.77], [4.92, 4.91, 9.9], [4.93, 7.38, 11.01], [6.16, 4.93, 12.28], [8.62, 4.93, 12.28], [7.39, 7.39, 12.28], [4.94, 7.45, 13.52], [7.45, 6.12, 14.65], [7.33, 8.65, 14.65], [4.96, 4.96, 14.64], [4.83, 7.41, 15.96], [6.32, 4.87, 16.94], [8.83, 4.99, 17.41], [7.38, 7.38, 17.05], [5.12, 6.49, 18.2], [3.44, 0.48, 31.2], [4.42, 3.43, 31.11], [5.41, 1.46, 29.01], [2.45, 2.45, 29.01], [3.44, 0.48, 28.99], [3.44, 0.48, 26.77], [4.42, 3.43, 26.73], [5.41, 1.47, 24.53], [2.45, 2.45, 24.53], [3.44, 0.48, 24.53], [3.45, 0.52, 22.25], [4.41, 3.43, 22.29], [5.45, 1.46, 19.93], [2.45, 2.45, 19.83], [3.49, 0.46, 20.02], [5.41, 6.39, 31.2], [6.39, 9.35, 31.11], [7.38, 7.38, 29.01], [4.42, 8.36, 29.01], [5.41, 6.39, 28.99], [5.41, 6.39, 26.77], [6.4, 9.35, 26.73], [7.38, 7.38, 24.53], [4.42, 8.36, 24.53], [5.41, 6.39, 24.53], [5.43, 6.37, 22.29], [6.4, 9.34, 22.31], [7.38, 7.38, 19.95], [4.47, 8.41, 20.1], [5.4, 6.4, 20.18], [9.35, 8.37, 31.2], [0.48, 1.46, 31.11], [1.47, 9.35, 29.01], [8.37, 0.48, 29.01], [9.35, 8.36, 28.99], [9.35, 8.37, 26.77], [0.48, 1.46, 26.73], [1.47, 9.35, 24.53], [8.36, 0.48, 24.53], [9.35, 8.36, 24.53], [9.34, 8.39, 22.29], [0.5, 1.47, 22.29], [1.5, 9.42, 19.99], [8.31, 0.48, 19.95], [9.36, 8.35, 20.18], [1.47, 4.42, 31.2], [2.45, 7.38, 31.11], [3.44, 5.41, 29.01], [0.48, 6.39, 29.01], [1.47, 4.42, 28.99], [1.47, 4.42, 26.77], [2.45, 7.38, 26.73], [3.44, 5.41, 24.53], [0.48, 6.39, 24.53], [1.47, 4.42, 24.53], [1.46, 4.39, 22.25], [2.46, 7.38, 22.28], [3.41, 5.33, 19.99], [0.44, 6.35, 20.1], [1.42, 4.44, 20.02], [7.38, 2.45, 31.2], [8.36, 5.41, 31.11], [9.35, 3.44, 29.01], [6.4, 4.42, 29.01], [7.38, 2.45, 28.99], [7.38, 2.45, 26.77], [8.37, 5.41, 26.73], [9.35, 3.44, 24.53], [6.39, 4.42, 24.53], [7.38, 2.45, 24.53], [7.38, 2.45, 22.35], [8.37, 5.42, 22.31], [9.31, 3.45, 19.93], [6.45, 4.42, 19.95], [7.38, 2.45, 20.32]], "relaxed_positions_A": [[0.95, 9.84, 7.42], [3.97, 9.84, 7.42], [2.46, 2.45, 7.2], [9.85, 2.45, 8.54], [2.46, 1.25, 9.78], [2.46, 3.66, 9.77], [9.85, 9.84, 9.9], [9.85, 2.45, 11.01], [1.23, 0.0, 12.28], [3.7, 0.0, 12.28], [2.46, 2.46, 12.28], [0.02, 2.46, 13.54], [2.39, 1.2, 14.63], [2.54, 3.71, 14.63], [9.8, 9.82, 14.65], [9.77, 2.42, 16.0], [1.32, 9.77, 16.94], [3.78, 0.21, 17.88], [2.46, 2.46, 17.03], [0.18, 1.45, 18.15], [0.95, 4.91, 7.42], [3.97, 4.91, 7.42], [2.46, 7.37, 7.2], [9.85, 7.38, 8.54], [2.46, 6.18, 9.78], [2.46, 8.58, 9.77], [9.85, 4.91, 9.9], [9.85, 7.38, 11.01], [1.23, 4.93, 12.28], [3.7, 4.93, 12.28], [2.46, 7.39, 12.28], [9.85, 7.33, 13.56], [2.5, 6.23, 14.85], [2.43, 8.54, 14.85], [0.05, 4.89, 14.83], [0.03, 7.38, 16.0], [1.14, 4.7, 17.88], [3.6, 5.0, 16.94], [2.46, 7.38, 17.73], [9.65, 8.3, 18.26], [5.88, 9.84, 7.42], [8.9, 9.84, 7.42], [7.39, 2.45, 7.2], [4.92, 2.45, 8.54], [7.39, 1.25, 9.78], [7.39, 3.66, 9.77], [4.92, 9.84, 9.9], [4.93, 2.45, 11.01], [6.16, 0.0, 12.28], [8.62, 0.0, 12.28], [7.39, 2.46, 12.28], [4.91, 2.46, 13.54], [7.38, 1.3, 14.81], [7.4, 3.61, 14.81], [4.88, 0.03, 14.83], [5.0, 2.5, 15.99], [5.96, 9.78, 17.38], [8.46, 0.03, 16.97], [7.39, 2.46, 17.51], [4.74, 3.46, 18.15], [5.88, 4.91, 7.42], [8.9, 4.91, 7.42], [7.39, 7.37, 7.2], [4.92, 7.38, 8.54], [7.39, 6.18, 9.78], [7.39, 8.58, 9.77], [4.92, 4.91, 9.9], [4.93, 7.38, 11.01], [6.16, 4.93, 12.28], [8.62, 4.93, 12.28], [7.39, 7.39, 12.28], [4.94, 7.44, 13.56], [7.43, 6.18, 14.68], [7.35, 8.6, 14.69], [4.98, 4.95, 14.65], [4.89, 7.39, 16.0], [6.32, 4.88, 16.97], [8.82, 4.99, 17.38], [7.39, 7.38, 17.13], [5.12, 6.47, 18.26], [3.44, 0.48, 31.26], [4.43, 3.44, 31.18], [5.42, 1.47, 29.08], [2.46, 2.45, 29.07], [3.44, 0.48, 29.06], [3.45, 0.48, 26.83], [4.43, 3.44, 26.8], [5.41, 1.47, 24.6], [2.46, 2.45, 24.6], [3.44, 0.48, 24.6], [3.45, 0.5, 22.32], [4.42, 3.43, 22.36], [5.44, 1.48, 20.0], [2.46, 2.45, 19.91], [3.49, 0.47, 20.11], [5.41, 6.4, 31.26], [6.4, 9.35, 31.18], [7.39, 7.38, 29.08], [4.43, 8.36, 29.07], [5.41, 6.39, 29.06], [5.42, 6.4, 26.83], [6.4, 9.35, 26.8], [7.39, 7.38, 24.6], [4.43, 8.37, 24.6], [5.41, 6.4, 24.6], [5.43, 6.38, 22.36], [6.4, 9.35, 22.38], [7.39, 7.38, 20.03], [4.48, 8.4, 20.13], [5.4, 6.41, 20.25], [9.36, 8.37, 31.26], [0.49, 1.47, 31.18], [1.47, 9.35, 29.08], [8.37, 0.48, 29.07], [9.36, 8.36, 29.06], [9.36, 8.37, 26.83], [0.49, 1.47, 26.8], [1.47, 9.35, 24.6], [8.37, 0.48, 24.6], [9.36, 8.37, 24.6], [9.34, 8.38, 22.36], [0.5, 1.47, 22.36], [1.51, 9.4, 20.07], [8.33, 0.49, 20.03], [9.37, 8.35, 20.25], [1.47, 4.43, 31.26], [2.46, 7.38, 31.18], [3.44, 5.41, 29.08], [0.49, 6.39, 29.07], [1.47, 4.42, 29.06], [1.47, 4.43, 26.83], [2.46, 7.38, 26.8], [3.44, 5.41, 24.6], [0.49, 6.4, 24.6], [1.47, 4.42, 24.6], [1.46, 4.41, 22.32], [2.46, 7.38, 22.36], [3.4, 5.36, 20.07], [0.43, 6.36, 20.13], [1.42, 4.44, 20.11], [7.39, 2.45, 31.26], [8.37, 5.41, 31.18], [9.36, 3.44, 29.08], [6.4, 4.42, 29.07], [7.39, 2.45, 29.06], [7.39, 2.45, 26.83], [8.37, 5.41, 26.8], [9.36, 3.44, 24.6], [6.4, 4.42, 24.6], [7.39, 2.45, 24.6], [7.39, 2.45, 22.4], [8.37, 5.42, 22.38], [9.33, 3.43, 20.0], [6.44, 4.42, 20.03], [7.39, 2.45, 20.37]], "largest_force_eV_per_A": 0.038}, "run_times": ["structure search with the learned potential PET-MAD and D3 (155 atoms): 505 s on 16 vCPUs (AMD EPYC).", "r²SCAN+rVV10 relaxation of a slab in our DFT code, 7 runs (75 to 155 atoms): 43 to 642 s each on 16 vCPUs (AMD EPYC, Intel Xeon).", "r²SCAN+rVV10 single point of a slab in our DFT code, 3 runs (155 atoms): 242 to 255 s each on 60 vCPUs (Intel Xeon).", "r²SCAN+rVV10 single point of a slab in our DFT code, 4 runs (75 to 80 atoms): 101 to 197 s each on 16 vCPUs (AMD EPYC, Intel Xeon)."]}